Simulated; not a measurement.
{"formula": "Al2O3", "space_group": "P2_1/m", "property": "band gap under pressure", "method": {"name": "r²SCAN, from cells of slightly less and more volume with the shape and atoms relaxed, at 0 K", "program": "dft", "known_error": "In our tests of r²SCAN on nine mostly stiff crystals without moments, the gap's dE/d ln V was on average 1.0 eV from the measured one and its dE/dP 7 meV per GPa, though a soft crystal's error per GPa can be many times that."}, "notes": ["The remaining notes are on the crystal's structure and ground state.", "The gap in r²SCAN is typically 20 to 30% too narrow, by our tests."], "caution": "Some of these results are doubtful; see the notes after them.", "structure": {"cell": {"a": 7.397, "b": 2.862, "c": 14.862, "beta": 102.5}, "sites": [["Al", "2e", 0.0049, 0.25, 0.3342], ["Al", "2e", 0.3659, 0.25, 0.6448], ["Al", "2e", 0.4303, 0.25, 0.1788], ["Al", "2e", 0.6349, 0.25, 0.5638], ["Al", "2e", 0.6722, 0.25, 0.9961], ["Al", "2e", 0.9904, 0.25, 0.8561], ["O", "2e", 0.1767, 0.25, 0.9511], ["O", "2e", 0.3639, 0.25, 0.517], ["O", "2e", 0.4312, 0.25, 0.3564], ["O", "2e", 0.4467, 0.25, 0.7696], ["O", "2e", 0.4825, 0.25, 0.0654], ["O", "2e", 0.7608, 0.25, 0.8748], ["O", "2e", 0.7894, 0.25, 0.3583], ["O", "2e", 0.877, 0.25, 0.6228], ["O", "2e", 0.9944, 0.25, 0.2116]], "relaxed_in": "r²SCAN", "starting_structure": "a calculated one from the Alexandria database"}, "values": {"gap_slope_with_pressure_meV_per_GPa": null, "gap_slope_with_log_volume_eV": null, "least_direct_gap_slope_with_log_volume_eV": null, "hydrostatic_bulk_modulus_GPa": null}, "ground_state": {"method": "r²SCAN", "program": "dft", "energy_above_hull_meV_per_atom": 93, "band_gap_eV": 4.64, "magnetic_order": "none"}, "notes_on_the_results": {"notes": ["Under pressure the structure rearranges, with atoms moving by up to 0.14 Å, so the numbers that follow may be far off, and don't count as results. With 2% less and more volume (steps of 0.02 in ln V), and the shape and atoms relaxed, the pressure changes by +1.31 and −2.56 GPa, which is a bulk modulus of 96.8 GPa. Each 1% of volume changes a by 0.00%, b by −0.05% and c by 0.99%, and the angles too. The r²SCAN gap changes by +354 meV when squeezed and by −331 meV when stretched, so dE/d ln V is −17.12 eV and dE/dP is 176.9 meV per GPa. The least direct gap changes by +345 meV when squeezed and by −319 meV when stretched, so its dE/d ln V is −16.58 eV and its dE/dP is 171.4 meV per GPa.", "The remaining notes are on the crystal's structure and ground state.", "The crystal lies 93 meV per atom above another structure of this formula, a measured one (COD 2300448) in space group R-3c."]}, "run_times": {"this_property": ["r²SCAN relaxation in a fixed cell, 9 runs (30 atoms, 140 k-points): from 15 s (2 steps) to 50 s (5 steps) on 16 vCPUs, summing to 4.7 min.", "r²SCAN single point with band energies, 3 runs (30 atoms, 30 k-points): from 9 s (bands at 39 k-points) to 10 s (bands at 44 k-points) on 16 vCPUs (Intel Xeon), summing to 28 s.", "Together these used 82 vCPU-minutes."]}}